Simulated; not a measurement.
{"formula": "BiOI", "space_group": "P4/nmm", "property": "phonon spectrum", "method": {"name": "harmonic phonons by finite displacements in r²SCAN+rVV10", "program": "The DFT code for the forces and phonopy 4.13 for the interpolation, with our own scripts for the force constants and sums", "known_error": "In our tests of r²SCAN on insulators without moments, the highest optical frequency at Γ, without any longitudinal shift, was typically 1.3% from the measured one (91 crystals) and the entropy at 298 K 1.2% (62), with nine in ten within about 6 and 4%, but one soft polar mode was 30% too low."}, "notes": ["The force constants are from frozen waves at 7 distinct wavevectors, on a superlattice that is at least 11 Å across.", "The LO–TO splitting is from Born charges and ε∞ found by perturbation theory with r²SCAN.", "The optical frequencies at Γ are without the shift of the longitudinal modes.", "The sums over the modes are given whether or not the crystal survives to each temperature, and leave out anharmonicity and thermal expansion.", "An instability between the calculated wavevectors could be missed, as could a weak one to a uniform strain.", "The Debye temperature is that of a Debye spectrum with the same mean frequency, and can lie far from the usual one, which rests on the sound waves.", "The dispersion's lines are in the reciprocal axes of the conventional cell, and run from Γ up to the wave that doubles the primitive cell. A point with * is interpolated, which is least sure for the lowest branches, and can make a real mode imaginary. At ζ = 0 the longitudinal modes have their shift for that direction.", "The vibrations are calculated without spin–orbit coupling, which can shift them with such heavy atoms.", "The remaining notes are on the crystal's structure and ground state.", "The gap in r²SCAN+rVV10 is typically 20 to 30% too narrow, by our tests.", "With spin–orbit coupling a gap in r²SCAN+rVV10 is usually too narrow, so it needn't be nearer the real one than the gap without."], "caution": "Some of these results are doubtful; see the notes after them.", "structure": {"origin_choice": 2, "cell": {"a": 3.99, "c": 9.239}, "sites": [["Bi", "2c", 0.25, 0.25, 0.1319], ["O", "2a", 0.75, 0.25, 0], ["I", "2c", 0.25, 0.25, 0.6689]], "relaxed_in": "r²SCAN+rVV10", "starting_structure": "a measured one from the Crystallography Open Database"}, "values": {"has_imaginary_modes": false, "highest_frequency_cm-1": 497, "optical_frequencies_at_gamma_cm-1": [46, 46, 59, 59, 65, 65, 90, 96, 155, 246, 246, 366, 402, 402, 448], "highest_longitudinal_frequency_at_gamma_cm-1": 497, "frequencies_at_zone_boundary_cm-1": {"Z": [15, 15, 24, 51, 51, 55, 55, 64, 64, 80, 112, 155, 247, 247, 366, 402, 402, 497], "R": [56, 56, 63, 63, 64, 64, 81, 81, 92, 92, 144, 144, 346, 346, 346, 346, 391, 391], "X": [56, 56, 62, 62, 64, 64, 81, 81, 92, 92, 144, 144, 346, 346, 347, 347, 389, 389], "M": [64, 64, 81, 81, 88, 88, 89, 89, 94, 94, 154, 154, 259, 259, 297, 297, 448, 448], "A": [65, 65, 81, 81, 88, 88, 89, 89, 94, 94, 154, 154, 259, 259, 297, 297, 446, 446]}, "dispersion_cm-1": {"(ζ, 0, 0)": {"ζ = 0": [0, 0, 0, 46, 59, 59, 65, 65, 90, 93, 96, 155, 246, 366, 392, 402, 402, 448], "ζ = 1/8*": [14, 17, 36, 47, 61, 65, 67, 75, 82, 98, 102, 149, 252, 356, 397, 402, 402, 435], "ζ = 1/4*": [32, 34, 51, 62, 62, 65, 78, 78, 80, 109, 115, 139, 271, 343, 378, 397, 406, 415], "ζ = 3/8*": [47, 50, 58, 60, 66, 66, 78, 83, 86, 101, 135, 141, 306, 341, 357, 379, 396, 398], "ζ = 1/2": [56, 56, 62, 62, 64, 64, 81, 81, 92, 92, 144, 144, 346, 346, 347, 347, 389, 389]}, "(ζ, ζ, 0)": {"ζ = 0": [0, 0, 0, 46, 59, 59, 65, 65, 90, 93, 96, 155, 246, 366, 392, 402, 402, 448], "ζ = 1/8*": [22, 28, 48, 53, 67, 67, 70, 78, 81, 97, 106, 145, 240, 362, 391, 397, 404, 431], "ζ = 1/4*": [47, 48, 69, 71, 72, 78, 79, 81, 98, 103, 113, 144, 232, 347, 348, 352, 416, 436], "ζ = 3/8*": [59, 60, 76, 81, 83, 85, 90, 90, 91, 94, 141, 152, 241, 294, 309, 320, 435, 446], "ζ = 1/2": [64, 64, 81, 81, 88, 88, 89, 89, 94, 94, 154, 154, 259, 259, 297, 297, 448, 448]}, "(0, 0, ζ)": {"ζ = 0": [0, 0, 0, 46, 46, 59, 59, 65, 65, 90, 107, 155, 246, 246, 366, 402, 402, 497], "ζ = 1/8*": [6, 6, 9, 47, 47, 59, 59, 65, 65, 88, 108, 155, 246, 246, 366, 402, 402, 497], "ζ = 1/4*": [11, 11, 17, 48, 48, 58, 58, 65, 65, 85, 110, 155, 247, 247, 366, 402, 402, 497], "ζ = 3/8*": [14, 14, 22, 50, 50, 56, 56, 65, 65, 82, 112, 155, 247, 247, 366, 402, 402, 497], "ζ = 1/2": [15, 15, 24, 51, 51, 55, 55, 64, 64, 80, 112, 155, 247, 247, 366, 402, 402, 497]}}, "density_of_states": {"bin_width_cm-1": 25, "percent_of_modes": [1, 5, 23, 26, 3, 8, 1, 0, 0, 2, 2, 2, 3, 7, 4, 4, 5, 4, 0, 0]}, "mean_frequency_cm-1": 174, "mean_frequency_by_element_cm-1": {"Bi": 91, "O": 352, "I": 79}, "debye_temperature_of_the_mean_frequency_K": 333, "widest_gap_cm-1": 77, "branch_groups": [{"branches": 12, "range_cm-1": [0, 155], "kinetic_energy_percent": {"I": 50, "Bi": 49}}, {"branches": 6, "range_cm-1": [232, 497], "kinetic_energy_percent": {"O": 98}}], "zero_point_energy_meV_per_atom": 32.3, "vibrational_free_energy_meV_per_atom": {"50 K": 31, "100 K": 25, "200 K": 1, "298 K": -34, "600 K": -182, "1000 K": -437}, "vibrational_entropy_J_per_K_mol_atoms": {"50 K": 7.0, "100 K": 16.4, "200 K": 29.3, "298 K": 38.1, "600 K": 54.8, "1000 K": 67.3}, "isochoric_heat_capacity_J_per_K_mol_atoms": {"50 K": 10.7, "100 K": 16.1, "200 K": 21.0, "298 K": 22.9, "600 K": 24.4, "1000 K": 24.7}, "isochoric_specific_heat_at_298_K_J_per_g_K": 0.195, "mean_on_site_force_constant_N_per_m": {"Bi": 133, "O": 121, "I": 51}, "rms_displacement_along_one_axis_at_298_K_Å": {"Bi": 0.102, "O": 0.096, "I": 0.112}, "rms_displacement_along_one_axis_at_0_K_Å": {"Bi": 0.034, "O": 0.058, "I": 0.043}, "rms_displacement_by_axis_at_298_K_Å": {"Bi": {"c": 0.108, "perpendicular to c": 0.099}, "O": {"c": 0.109, "perpendicular to c": 0.089}, "I": {"c": 0.114, "perpendicular to c": 0.111}}}, "measured": ["Measured: Debye temperature 146 K (single crystal, calorimetric, relaxation calorimetry).", "Measured: Debye temperature 146 K (matlockite (PbFCl type), single crystal)."], "ground_state": {"method": "r²SCAN+rVV10", "program": "dft", "energy_above_hull_meV_per_atom": 0, "magnetic_order": "none"}, "notes_on_the_results": {"notes": ["The zone's boundary is listed only where a wave doubles the cell. The softest mode there has 75% of its kinetic energy on Bi and 20% on I, and moves the atoms mostly perpendicular to c. Bi moves furthest.", "The displacements are rough, since they rest on long waves that slide layers, chains or molecules past one another."]}, "run_times": {"this_property": ["r²SCAN+rVV10 single point, 7 runs (6 atoms, 144 k-points): 20 to 42 s each on 4 vCPUs (Intel Xeon), summing to 4.5 min.", "r²SCAN+rVV10 single point, 19 runs: from 7 s (12 atoms, 72 k-points) to 27 s (24 atoms, 36 k-points) on 16 vCPUs, summing to 4.1 min.", "r²SCAN DFPT permittivity and Born charges with their ground state (6 atoms, 100 k-points, further k-points of its own for the field's response): 31 s on 4 vCPUs (AMD EPYC).", "phonopy, phonon spectrum and thermal properties from given force constants (6 atoms): 2 s on 4 vCPUs (AMD EPYC).", "phonopy, phonon density of states from given force constants (6 atoms): 2 s on 4 vCPUs (AMD EPYC).", "phonopy, phonon dispersion from given force constants (6 atoms): 2 s on 4 vCPUs (Intel Xeon).", "Together these used 86 vCPU-minutes."]}}